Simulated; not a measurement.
{"formula": "HfTiIr6", "space_group": "P4/mmm", "property": "orbital make-up of the electronic states", "method": {"name": "r²SCAN, with Löwdin's projections of the states", "program": "our DFT code", "known_error": "In our tests on 61 crystals, our DFT code and VASP agreed within 0.05 eV on a centre and 1 point on a share nine times in ten, but another choice of orbitals often changes a share by 10 to 60% of itself, and typically moves a centre by 0.1 eV, or by 0.3 for an early metal's d and 0.7 for a metal's p."}, "notes": ["Our DFT code projects the states on free atoms' orbitals, made orthogonal by Löwdin's method, and our own script averages over energy, so counts and shares are approximate.", "A shell's centre is the mean energy of the middle 80% of its filled states, over all its element's atoms, and its marks are the means around their 10% and 90% points. Its count includes its share of the bonds, so a formally empty shell has one too.", "Energies are from the Fermi level, and states are counted down to −12 eV, or −17 for Hf 5d and Ti 3d. A shell may have gaps between its marks, so its centre is a mean and needn't be a level. Weight in a distant band can pull a mark far out, and the centre too.", "Densities of states are of both spins, and are converged to about 5%, except beside narrow peaks and in dips. Those at the Fermi level are averaged over about 0.1 eV, so beside a steep edge they take in its tail.", "The rest of the states lies in shells that aren't named, such as most elements' outer s, or in no orbital, as between the atoms. Most metals' empty p shells aren't projected on, so their neighbours' counts and shares take in part of that weight.", "These states are calculated without spin–orbit coupling, which would split Hf 5d and Ir 5d."], "structure": {"cell": {"a": 5.521, "c": 3.886}, "sites": [["Hf", "1a", 0, 0, 0], ["Ti", "1c", 0.5, 0.5, 0], ["Ir", "2f", 0, 0.5, 0], ["Ir", "4k", 0.2563, 0.2563, 0.5]], "relaxed_in": "r²SCAN", "starting_structure": "a calculated one from the Alexandria database"}, "values": {"filled_shells": {"Hf 5d": {"electrons_per_atom": 3.1, "centre_eV": -3.34, "lower_mark_eV": -6.1, "upper_mark_eV": -0.6}, "Ti 3d": {"electrons_per_atom": 2.8, "centre_eV": -2.56, "lower_mark_eV": -5.7, "upper_mark_eV": -0.4}, "Ir 5d": {"electrons_per_atom": 7.9, "centre_eV": -3.18, "lower_mark_eV": -5.7, "upper_mark_eV": -0.8}}, "states_at_the_fermi_level_per_eV_per_atom": 0.71, "mean_states_per_eV_per_atom_in_ranges_from_the_fermi_level": {"−1.5 to 0 eV": 1.1, "−0.3 to 0 eV": 0.93, "0 to 0.3 eV": 0.52, "0 to 1.5 eV": 0.42}, "shares_at_the_fermi_level_percent": {"Ir 5d": 73, "Ti 3d": 9, "Hf 5d": 5, "the rest": 14}, "states_at_the_fermi_level_per_eV_per_atom_of_its_element": {"Hf 5d": 0.27, "Ti 3d": 0.48, "Ir 5d": 0.69}}, "ground_state": {"method": "r²SCAN", "program": "our DFT code", "energy_above_hull_meV_per_atom": 8, "magnetic_order": "none"}, "notes_on_the_results": {"notes": ["Within 1.5 eV of the Fermi level the density of states, per eV and atom and averaged over about 0.1 eV, is highest (1.44) at −1.10 eV. Within 1.5 eV of the Fermi level it is lowest (0.27) at +0.65 eV."]}, "run_times": {"this_property": ["Our DFT code, r²SCAN single point with density of states (8 atoms, 441 k-points, 2,448-point k-mesh for the density of states): 30 s on 16 vCPUs (Intel Xeon)."]}}